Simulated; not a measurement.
{"formula": "Tl2CrCl4", "space_group": "I4/mmm", "property": "magnetic ground state among collinear orders", "method": {"name": "r²SCAN+U+rVV10 (U = 1 eV on Cr)", "program": "dft", "known_error": "On oxides and halides with a U in our tests, it told rightly whether a magnet has a net moment or is an antiferromagnet in 158 of 184, missed measured ordered moments by 0.3 μB on average, and gave an order to 10 of 11 that really have none. Its competing phases and elements may have used any of our builds. Put on one zero, their energies agreed within 0.13 meV per atom in nine of ten, but about one magnetic run in fifty ended in another state."}, "notes": ["The moments are spins alone, and a site's is that within a sphere whose radius is about 0.4 of its atom's shortest bond.", "The values with spin–orbit coupling rest on a further run, with no atom moved and the spins started along c. All the others leave it out.", "The polarisation is averaged over about 0.1 eV."], "caution": "Some of these results are doubtful; see the notes after them.", "values": {"magnetic_order": "ferromagnetic", "kind_of_order_is_decided_in_this_method": false, "net_moment_μB_per_formula_unit": 4.0, "magnetisation_T": 0.24, "site_moments_μB": {"Cr": 3.49}, "spin_polarisation_at_fermi_level_percent": 100, "whole_band_gap_of_the_insulating_spin_eV": 4.14, "with_spin_orbit": {"sizes_of_spin_moments_μB": {"Cr": 3.49}, "net_spin_moment_μB_per_formula_unit": 4.0}, "without_it_on_the_same_k_points": {"sizes_of_spin_moments_μB": {"Cr": 3.49}, "net_spin_moment_μB_per_formula_unit": 4.0}, "list_of_orders": [{"order": "parallel spins", "energy_meV_per_magnetic_atom": 0}, {"order": "spins opposed in none of the Cr–Cr pairs at 4.95 Å and all at 8.51 Å", "energy_meV_per_magnetic_atom": 0.4}, {"order": "spins opposed in 1/4 of the Cr–Cr pairs at 4.95 Å and 1/4 at 8.51 Å", "energy_meV_per_magnetic_atom": 42}, {"order": "spins opposed in half of the Cr–Cr pairs at 4.95 Å and half at 8.51 Å", "energy_meV_per_magnetic_atom": 68}, {"order": "spins opposed in all of the Cr–Cr pairs at 4.95 Å and half at 8.51 Å", "energy_meV_per_magnetic_atom": 89}]}, "structure": {"cell": {"a": 4.963, "c": 15.475}, "sites": [["Tl", "4e", 0, 0, 0.3601], ["Cr", "2a", 0, 0, 0], ["Cl", "4c", 0, 0.5, 0], ["Cl", "4e", 0, 0, 0.1566]], "relaxed_in": "r²SCAN+U+rVV10 (U = 1 eV on Cr)", "starting_structure": "a calculated one, made by putting other elements into a structure from the Materials Project or the Crystallography Open Database and relaxing it with the learned potential PET-OMat"}, "ground_state": {"method": "r²SCAN+U+rVV10", "program": "dft", "energy_above_hull_meV_per_atom": 23}, "notes_on_the_results": {"notes": ["By their coarse meshes of k-points, the list's energies can be several meV off.", "The magnetic order is undecided, since the lowest states are too close to rank with confidence. One of them has opposed spins and no net moment, and the values are for another. The pairs that Cl bridges at over 140° are Cr–Cl–Cr at 4.96 Å (180°).", "This is the lowest state found from five collinear starts. The list's distances and energies, per Cr, are from rougher runs with fewer k-points, on the structure relaxed from parallel spins. With the two compared states relaxed and with the full k-points, the best other state lies 0.3 meV per Cr higher.", "The Cr ions lie on a symmetry axis and, by a rough count from the net moment, may have their d level partly filled, and no run started from a Jahn–Teller distortion that alternates from ion to ion. So r²SCAN+U+rVV10 could have missed a gap that needs such a distortion, or an order of the orbitals or charges.", "The electrons with a U may settle in several states, and this is the lowest that a search found in this cell.", "It is a half-metal, with its gap in the minority spin.", "The crystal comes out as a metal with its U, which suits insulators: a U favours moments, and an order of charges or orbitals that would open a gap can be missed."]}}